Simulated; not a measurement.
{"formula": "HfO2", "space_group": "P4_2/mnm", "property": "point defect", "of": {"defect": "S on O's site"}, "method": {"name": "HSE06 supercell at one k-point, with the atoms held where r²SCAN left them after a search in PBEsol, and corrected for its size", "program": "VASP 6.6.1, with our DFT code for the band gap and the permittivities, and pydefect 0.10.1 for the correction"}, "notes": ["Charges from +4 to −2 were calculated, in a supercell of 72 atoms whose images lie 9.7 Å apart. There, at one mean-value k-point, away from Γ, VASP relaxed 25 defect structures with PBEsol, and then, with r²SCAN, the best at each charge that the defect held. A relaxation stops, often at its first step in the second functional, once it is predicted to gain under 4 meV more in the first or 8 meV in the second, and that gain is counted. One that runs out of steps may have up to 50 meV left. The size correction (after Kumagai and Oba) uses a static permittivity of 25 to 29 by axis.", "VASP then ran HSE06 on six of the defect's structures and on the perfect cell, with the atoms held. Those are the states that were stable in r²SCAN or might become so, and the hybrid hasn't tested any other charge. The valence-band top is the perfect cell's highest level, moved by r²SCAN's step from its k-point to the true top, and the gap of 5.6 eV is HSE06's by our DFT code. These values leave out spin–orbit coupling, which hardly changes the ground state's gap.", "No charge more positive than +4 was calculated, though it may reach one, so a level may be missing. An electron that might trap itself beside it wasn't sought. Only the nearest neighbours are listed, so longer bonds may be left out.", "The remaining notes are on the crystal's structure and ground state.", "The gap in r²SCAN is typically 20 to 30% too narrow, by our tests."], "caution": "Some of these results are doubtful; see the notes after them.", "values": {"host_band_gap_eV": 5.63, "stable_charges": null, "transition_levels": [{"charges": "+4/+2", "above_valence_band_eV": null, "below_conduction_band_eV": null}, {"charges": "+2/0", "above_valence_band_eV": null, "below_conduction_band_eV": null}, {"charges": "0/-2", "above_valence_band_eV": null, "below_conduction_band_eV": null}]}, "structure": {"cell": {"a": 4.838, "c": 3.22}, "sites": [["Hf", "2a", 0, 0, 0], ["O", "4f", 0.3051, 0.3051, 0]], "relaxed_in": "r²SCAN", "starting_structure": "a calculated one from the Materials Project"}, "ground_state": {"method": "r²SCAN", "program": "our DFT code", "energy_above_hull_meV_per_atom": 41, "magnetic_order": "none"}, "notes_on_the_results": {"notes": ["The study in r²SCAN has these doubts. At a charge of −2, but for the move of the conduction-band bottom to HSE06's, electrons are bound hardly more deeply than in the perfect crystal, if at all, and may lie on the host. So that charge isn't counted. Whether a charge more negative than 0 is stable isn't known, since that turns on an energy that this method can't give. The hybrid ran only on its structures, so a level beside a charge of −2 isn't settled here either.", "As the Fermi level rises through the gap, the defect's charge seems to go from +4 to +2, then 0, then −2. (+4/+2) isn't settled, and came out 1.52 eV above the valence-band top and 4.12 eV below the conduction-band bottom. It takes more than one electron at once (negative U), and there the charge +3 lies 0.73 eV higher. (+2/0) isn't settled, and came out 1.55 eV above the valence-band top and 4.09 eV below the conduction-band bottom. It takes more than one electron at once (negative U), and there the charge +1 lies 0.21 eV higher. (0/−2) isn't settled: at a charge of −1, its hole might trap itself in so polar a crystal, and no distortion that would trap it was calculated. Whatever that state's energy, the charges 0 and −2 cross 5.27 eV above the valence-band top and 0.37 eV below the conduction-band bottom. The charge of 0 may not be stable at all, since the state at a charge of −1 may lie lower.", "Counting from the valence-band top, the study from r²SCAN's energies, in the same gap, has (+4/+2) at 1.40 eV; (+2/0) at 1.41 eV; (0/−2) unsettled at 5.17 eV. Not all of that study's levels are settled.", "At a charge of 0, it has 4 Hf at 2.40 to 2.92 Å and 6 O at 2.80 to 2.92 Å, where O had 3 Hf at 2.09 Å and 5 O at 2.67 to 2.95 Å, and lies 0.6 Å off the site. At a charge of −2, it has 3 Hf at 2.39 to 2.46 Å and 4 O at 2.82 to 2.89 Å, where O had 3 Hf at 2.09 Å and 4 O at 2.67 to 2.95 Å, and lies 0.5 Å off the site. At a charge of +2, it has 1 O at 1.71 Å, where O had 3 Hf at 2.09 Å (of which 3 Hf are now 2.45 to 2.56 Å away), and lies 0.8 Å off the site. At a charge of +4, it has 2 O at 1.64 Å, where O had 3 Hf at 2.09 Å (of which 3 Hf are now 2.74 to 2.80 Å away), and lies 1.3 Å off the site.", "At a charge of +4, HSE06 leaves a force of 1.0 eV/Å, net of any in the perfect cell, on an atom, so that state might gain up to some tenths of an eV by relaxing.", "HSE06 often makes so wide a gap too narrow, by a few tenths of an eV or, in the widest, by over 2 eV, so levels may lie further from one edge or both than is given, and one just inside the true gap may be missed.", "The remaining notes are on the crystal's structure and ground state.", "The crystal lies 41 meV per atom above another structure of this formula, a measured one (COD 1528988) in space group P2_1/c."], "on_the_method": {"known_error": "This sort of defect wasn't checked systematically, but donors' levels deeper than 0.1 eV were 0.3 eV from measured ones on average, and anion vacancies' 0.5 eV."}}, "run_times": {"this_property": ["Our DFT code, r²SCAN single point (6 atoms, 175 k-points): 6 s on 4 vCPUs (Intel Xeon).", "Our DFT code, HSE06 single point with band energies (6 atoms, 64 k-points, bands at 1 k-point): 12 s on 16 vCPUs (Intel Xeon).", "Our DFT code, r²SCAN single point with band energies (6 atoms, 250 k-points, bands at 4 k-points): 4 s on 4 vCPUs (Intel Xeon).", "Our DFT code, r²SCAN DFPT Γ-point phonons, permittivity and Born charges with their ground state (6 atoms, 175 k-points, further k-points of its own for the field's response): 26 s on 4 vCPUs (Intel Xeon).", "pydefect, finite-size charge corrections, 32 runs: 1 to 3 s each on 4 vCPUs (AMD EPYC), summing to 65 s.", "Its runs, timed or not, include those on the perfect crystal, and the semilocal search for the defect's structures."]}}